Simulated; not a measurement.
{"formula": "Sc4HfIn5", "space_group": "P4/mmm", "property": "Bader charges", "method": {"name": "r²SCAN, with Bader's analysis of the density", "program": "our DFT code", "known_error": "In our tests on over 100 crystals, our DFT code's and VASP's mean charges of an element differed by 0.01 e in the median, and by about 0.3 e at most, in perchlorates, where our DFT code's match a calculation with all the electrons."}, "notes": ["Sites are numbered by element in the order of the structure's list, and are given only where an element's atoms differ by 0.05 e or more.", "A Bader charge is not an oxidation state: in a salt it's usually smaller, and in an alloy it also counts how the atoms share the space.", "Our own script averages the atoms' charges, and gives any maximum of the density on a bond between two like atoms of a non-metal or metalloid to those atoms.", "Electrons between the atoms, as in an electride, count as an atom's unless the density has a maximum there.", "The values leave out spin–orbit coupling.", "The remaining notes are on the crystal's structure and ground state.", "r²SCAN can give a metal moments that are too large, or that the real one lacks, and can choose the wrong order."], "caution": "The crystal's structure or ground state is in some doubt; see the notes after the results.", "structure": {"cell": {"a": 3.167, "c": 21.963}, "sites": [["Sc", "2g", 0, 0, 0.1988], ["Sc", "2g", 0, 0, 0.3997], ["Hf", "1a", 0, 0, 0], ["In", "1d", 0.5, 0.5, 0.5], ["In", "2h", 0.5, 0.5, 0.0991], ["In", "2h", 0.5, 0.5, 0.2996]], "relaxed_in": "r²SCAN", "starting_structure": "a calculated one from the Alexandria database"}, "values": {"mean_charges_e": {"Sc": 1.24, "Hf": 0.81, "In": -1.15}, "charges_of_unlike_sites_e": {"In1": -1.25, "In2": -1.03, "In3": -1.24}, "mean_basin_volumes_Å3": {"Sc": 13.8, "Hf": 18.9, "In": 29.2}}, "ground_state": {"method": "r²SCAN", "program": "our DFT code", "energy_above_hull_meV_per_atom": 1, "magnetic_order": "antiferromagnetic", "kind_of_order_is_decided_in_this_method": false}, "notes_on_the_results": {"notes": ["The remaining notes are on the crystal's structure and ground state.", "The magnetic order is undecided, since the lowest states are too close to rank with confidence."]}, "run_times": {"this_property": ["Our DFT code, r²SCAN single point with Bader charges (10 atoms, 484 k-points, spin-polarised): 39 s on 16 vCPUs (AMD EPYC)."]}}